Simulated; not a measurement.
{"formula": "TbB2", "space_group": "P6/mmm", "property": "formation and cohesive energy", "units": {"formation energy": "eV per atom"}, "notes": ["The measured volume is a single paper's, mostly at room temperature, and other papers' can differ from it by 1 or 2%.", "These energies are for 0 K, without zero-point motion, and without spin–orbit coupling unless their method names it.", "The starting structure is a measured one from the Crystallography Open Database, with 3 atoms in the primitive cell.", "Our PAW files hold the 4f electrons of Tb in the core, as those of a trivalent ion, so its 4f moments and levels are left out unless a method treats that shell by name.", "A method without structure_from relaxed the crystal itself. Its time sums all of its runs on this crystal, with any search of magnetic orders. A method with structure_from starts from that ground state, whose runs its time leaves out, and so does one with relaxed_again_from, which then relaxes the crystal by its own method. Runs on elements and free atoms, which many crystals share, are mostly left out too. Machines differ, so like runs' times can differ severalfold. K-points are counted before symmetry."], "calculated": {"learned potentials": [{"method": "MACE-MPA-0 (a learned potential that was trained on PBE), at its own relaxed structure and not DFT's", "program": "UPET 0.3.1; MACE 0.3.16; ASE 3.30", "values": {"formation energy": -0.549}, "vCPU_hours": 0.17, "longest_run": "The learned potentials MACE-MPA-0 and PET-OMat, relaxation in each (28 atoms): 30 s on 4 vCPUs (AMD EPYC)", "time_is_shared_with": ["PET-OMat"]}, {"method": "PET-OMat (a learned potential that was trained on PBE), at its own relaxed structure and not DFT's", "program": "UPET 0.3.1; MACE 0.3.16; ASE 3.30", "values": {"formation energy": -0.528}, "vCPU_hours": 0.17, "longest_run": "The learned potentials MACE-MPA-0 and PET-OMat, relaxation in each (28 atoms): 30 s on 4 vCPUs (AMD EPYC)", "time_is_shared_with": ["MACE-MPA-0"]}], "the local density approximation": [{"method": "LDA", "program": "our DFT code", "notes": ["Its PAW files were made for PBE, and in tests two programs' LDA formation energies typically differed by 0.01 eV per atom, and by 0.02 in oxides."], "values": {"formation energy": -0.589}, "volume_above_measured_percent": -4.4, "vCPU_hours": 0.022, "longest_run": "Our DFT code, LDA relaxation (3 atoms, 6,800 k-points, 5 steps): 9 s on 4 vCPUs (AMD EPYC)"}], "GGAs": [{"method": "AM05", "program": "VASP 6.6.1", "values": {"formation energy": -0.578}, "volume_above_measured_percent": -2.2}, {"method": "BLYP", "program": "our DFT code", "values": {"formation energy": -0.472}, "volume_above_measured_percent": 4.0, "vCPU_hours": 0.021, "longest_run": "Our DFT code, BLYP relaxation (3 atoms, 6,800 k-points, 5 steps): 9 s on 4 vCPUs (AMD EPYC)"}, {"method": "PBE", "program": "VASP 6.6.1", "values": {"formation energy": -0.532}, "volume_above_measured_percent": 0.7}, {"method": "PBE", "program": "our DFT code", "values": {"formation energy": -0.529}, "volume_above_measured_percent": 0.8, "vCPU_hours": 0.021, "longest_run": "Our DFT code, PBE relaxation (3 atoms, 6,800 k-points, 5 steps): 9 s on 4 vCPUs (AMD EPYC)"}, {"method": "PBEsol", "program": "our DFT code", "values": {"formation energy": -0.585}, "volume_above_measured_percent": -1.8, "vCPU_hours": 0.021, "longest_run": "Our DFT code, PBEsol relaxation (3 atoms, 6,800 k-points, 5 steps): 9 s on 4 vCPUs (AMD EPYC)"}, {"method": "PBEsol", "program": "VASP 6.6.1", "values": {"formation energy": -0.589}, "volume_above_measured_percent": -1.9}, {"method": "revPBE", "program": "our DFT code", "values": {"formation energy": -0.516}, "volume_above_measured_percent": 2.4, "vCPU_hours": 0.021, "longest_run": "Our DFT code, revPBE relaxation (3 atoms, 6,800 k-points, 5 steps): 9 s on 4 vCPUs (AMD EPYC)"}, {"method": "RPBE", "program": "our DFT code", "values": {"formation energy": -0.509}, "volume_above_measured_percent": 2.9, "vCPU_hours": 0.021, "longest_run": "Our DFT code, RPBE relaxation (3 atoms, 6,800 k-points, 5 steps): 9 s on 4 vCPUs (AMD EPYC)"}], "GGAs with dispersion forces": [{"method": "BEEF-vdW", "program": "VASP 6.6.1", "values": {"formation energy": -0.547}, "volume_above_measured_percent": 0.8}, {"method": "optB86b-vdW", "program": "VASP 6.6.1", "values": {"formation energy": -0.607}, "volume_above_measured_percent": -0.1}, {"method": "optB88-vdW", "program": "VASP 6.6.1", "values": {"formation energy": -0.582}, "volume_above_measured_percent": 0.8}, {"method": "PBE+D3", "program": "our DFT code", "values": {"formation energy": -0.589}, "volume_above_measured_percent": -1.8, "vCPU_hours": 0.022, "longest_run": "Our DFT code, PBE+D3 relaxation (3 atoms, 6,800 k-points, 5 steps): 9 s on 4 vCPUs (AMD EPYC)"}, {"method": "rev-vdW-DF2", "program": "VASP 6.6.1", "values": {"formation energy": -0.593}, "volume_above_measured_percent": -0.3}, {"method": "revPBE+D3", "program": "our DFT code", "values": {"formation energy": -0.621}, "volume_above_measured_percent": -2.5, "vCPU_hours": 0.021, "longest_run": "Our DFT code, revPBE+D3 relaxation (3 atoms, 6,800 k-points, 5 steps): 8 s on 4 vCPUs (AMD EPYC)"}, {"method": "rVV10", "program": "VASP 6.6.1", "values": {"formation energy": -0.478}, "volume_above_measured_percent": 2.0}, {"method": "vdW-DF-cx", "program": "VASP 6.6.1", "values": {"formation energy": -0.631}, "volume_above_measured_percent": -0.6}, {"method": "vdW-DF2", "program": "VASP 6.6.1", "values": {"formation energy": -0.43}, "volume_above_measured_percent": 5.1}, {"method": "vdW-DF3-opt2", "program": "VASP 6.6.1", "values": {"formation energy": -0.596}, "volume_above_measured_percent": -0.7}, {"method": "BEEF-vdW, with its ensemble's spread", "program": "VASP 6.6.1", "relaxed_again_from": "r²SCAN", "uncertainty_of_the_calculation": {"formation energy": 0.09}, "values": {"formation energy": -0.547}}], "meta-GGAs": [{"method": "LAK", "program": "VASP 6.6.1", "values": {"formation energy": -0.532}, "volume_above_measured_percent": 2.3}, {"method": "MS2", "program": "VASP 6.6.1", "values": {"formation energy": -0.559}, "volume_above_measured_percent": -2.1}, {"method": "revTPSS", "program": "VASP 6.6.1", "notes": ["In our tests this functional took one or more elements, which it isn't run on, to energies that seem too low by over 0.1 eV per atom. A compound could do the same."], "values": {"formation energy": -0.608}, "volume_above_measured_percent": -1.3}, {"method": "r²SCAN", "program": "our DFT code", "values": {}, "volume_above_measured_percent": 0.7, "vCPU_hours": 0.033, "longest_run": "Our DFT code, r²SCAN relaxation (3 atoms, 6,800 k-points, 6 steps): 8 s on 4 vCPUs (AMD EPYC)"}, {"method": "r²SCAN", "program": "VASP 6.6.1", "values": {}, "volume_above_measured_percent": 0.8}, {"method": "r²SCAN+D3", "program": "our DFT code", "values": {}, "volume_above_measured_percent": -0.4, "vCPU_hours": 0.037, "longest_run": "Our DFT code, r²SCAN+D3 relaxation (3 atoms, 6,800 k-points, 7 steps): 10 s on 4 vCPUs (AMD EPYC)"}, {"method": "r²SCAN+D4", "program": "our DFT code", "values": {}, "volume_above_measured_percent": -0.2, "vCPU_hours": 0.032, "longest_run": "Our DFT code, r²SCAN+D4 relaxation (3 atoms, 6,800 k-points, 6 steps): 8 s on 4 vCPUs (AMD EPYC)"}, {"method": "r²SCAN+rVV10", "program": "our DFT code", "values": {}, "volume_above_measured_percent": 0.1, "vCPU_hours": 0.061, "longest_run": "Our DFT code, r²SCAN+rVV10 relaxation (3 atoms, 6,800 k-points, 6 steps): 8 s on 16 vCPUs (Intel Xeon)"}, {"method": "SCAN", "program": "VASP 6.6.1", "values": {"formation energy": -0.58}, "volume_above_measured_percent": -0.7}], "hybrid functionals": [{"method": "B3LYP", "program": "our DFT code", "values": {"formation energy": -0.522}, "volume_above_measured_percent": 2.3, "vCPU_hours": 0.97, "longest_run": "Our DFT code, B3LYP relaxation (3 atoms, 800 k-points, 6 steps): 3.5 min on 16 vCPUs (AMD EPYC)"}, {"method": "HSE06", "program": "our DFT code", "values": {"formation energy": -0.574}, "volume_above_measured_percent": 0.0, "vCPU_hours": 0.93, "longest_run": "Our DFT code, HSE06 relaxation (3 atoms, 800 k-points, 6 steps): 3.4 min on 16 vCPUs (AMD EPYC)"}, {"method": "HSE06+D3", "program": "our DFT code", "values": {"formation energy": -0.679}, "volume_above_measured_percent": -3.3, "vCPU_hours": 1.1, "longest_run": "Our DFT code, HSE06+D3 relaxation (3 atoms, 800 k-points, 6 steps): 3.7 min on 16 vCPUs (AMD EPYC)"}, {"method": "HSEsol", "program": "our DFT code", "values": {"formation energy": -0.617}, "volume_above_measured_percent": -1.7, "vCPU_hours": 0.63, "longest_run": "Our DFT code, HSEsol relaxation (3 atoms, 800 k-points, 6 steps): 2.2 min on 16 vCPUs (AMD EPYC)"}, {"method": "PBE0", "program": "our DFT code", "values": {}, "volume_above_measured_percent": 0.0, "vCPU_hours": 0.57, "longest_run": "Our DFT code, PBE0 relaxation (3 atoms, 800 k-points, 6 steps): 2.0 min on 16 vCPUs (Intel Xeon)"}, {"method": "r²SCAN0", "program": "our DFT code", "values": {"formation energy": -0.605}, "volume_above_measured_percent": 0.1, "vCPU_hours": 0.65, "longest_run": "Our DFT code, r²SCAN0 relaxation (3 atoms, 800 k-points, 6 steps): 2.3 min on 16 vCPUs (AMD EPYC)"}, {"method": "r²SCANh", "program": "our DFT code", "values": {"formation energy": -0.609}, "volume_above_measured_percent": 0.5, "vCPU_hours": 0.72, "longest_run": "Our DFT code, r²SCANh relaxation (3 atoms, 800 k-points, 5 steps): 2.6 min on 16 vCPUs (AMD EPYC)"}], "the RPA": [{"method": "RPA", "program": "VASP 6.6.1", "structure_from": "r²SCAN", "uncertainty_of_the_calculation": {"formation energy": 0.06}, "notes": ["The RPA's orbitals, r²SCAN's and not PBEsol's, were chosen here partly because they matched measured energies and volumes slightly better, in tests that may have included this crystal."], "values": {"formation energy": -0.65}}]}, "without_a_value": [{"methods": ["HSE06 in VASP"], "why": "Our set-up doesn't run it."}, {"methods": ["r²SCAN in ABINIT"], "why": "Our set-up doesn't run it."}, {"methods": ["r²SCAN-L in VASP"], "why": "Our set-up doesn't run it."}, {"methods": ["OFR2 in VASP"], "why": "Our set-up doesn't run it."}, {"methods": ["AFQMC on cohesion, on r²SCAN in our DFT code"], "why": "Our set-up doesn't run it: AFQMC isn't set up for Tb, for want of an atomic dataset with which its Hartree–Fock and RPA parts are known to be sound."}, {"methods": ["diffusion Monte Carlo on cohesion, on r²SCAN in our DFT code"], "why": "Our set-up doesn't run it: This tool has no energy for a free atom of Tb."}], "notes_on_the_results": {"notes_on_several_methods": [{"methods": ["r²SCAN", "r²SCAN+D3", "r²SCAN+D4", "r²SCAN+rVV10"]}]}}